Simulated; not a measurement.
{"step": "BO* → B* + O*", "face": "NiAl(110)", "about": "Part of a survey of atoms and small clusters of C, B, Si and P, some with N or O, which a precursor or co-reactant might leave in the thermal atomic layer deposition of NiAl on itself. The slab was cut from the crystal at rev-vdW-DF2's lattice (a = 2.881 Å), and is 6.2 Å thick, with its lowest 50% of atoms held and Al and Ni outermost. In rev-vdW-DF2 it had the lowest surface energy of 8 endings of 5 low-index faces that aren't polar, each in its smallest cell, at chemical potentials midway between those of the film's equilibria with its two neighbouring solids. In rev-vdW-DF2's tests of this slab with Cl, CO and an adatom, a finer k-mesh than the energies' moved an energy of adsorption by up to 0.02 eV (1.2%), a wider cell (where the site was the same) by 0.01 eV (1.1%), and more held layers by 0.04 eV (2.9%), where the percentages are of those energies' mean size.", "method": "Plane-wave PAW DFT in our DFT code. rev-vdW-DF2 made the structures and vibrations, from starts that learned potentials proposed, and r²SCAN+rVV10, optB88-vdW and RPBE are single points on those structures. optB88-vdW is close kin to rev-vdW-DF2, so their agreement shows little, and RPBE has no dispersion, so it binds large fragments too weakly. A star marks what is adsorbed. Each fragment is alone in its cell on a clean face, where a film that grows is crowded and rough. Energies are electronic, with no zero-point energy unless they say so. The slab is Al32Ni32, with its lowest 32 atoms held, in a cell of 0.94 nm² by 20 Å, with a dipole correction. Its k-mesh is 2×2 shifted for structures and 3×3 for energies, which are extrapolated from a Gaussian smearing of 0.2 eV. Each energy had a search for lower electronic states. rev-vdW-DF2's also tested for a magnet, and the other methods have spin only where it found one. Wavenumbers are with the slab held still, so by the reduced mass the stretch of a bond to one of its atoms is too low, by up to about half where that atom is much the lighter. Reactants and products are each at their lowest found, and apart, from runs that aren't among those timed here. Atoms count as bonded within 1.22 times the sum of their covalent radii plus 0.1 Å, and hollows of different stacking aren't told apart.", "search": "The learned potential PET-MAD began 18 scans and 40 guesses with the bonds half made, and refined the lowest, which it also tried at 24 other places. Another learned potential climbed from 32 copies of the lowest tops. DFT tried 1 of the lowest paths, and a lower one may exist. Moves between sites and conformers are taken to be faster than the step. One calculator jumped between all these structures, which is the likely cause of any warning on its trajectory's energy.", "known_errors": ["Against 15 barriers of small molecules on Ru, Rh, Ir and NiAl, derived from measurements (three are those of functionals that match molecular beams, one of them RPBE), the mean absolute error was 0.41 eV (46% of the mean size) in rev-vdW-DF2, 0.50 (55%) in r²SCAN+rVV10, 0.35 (39%) in optB88-vdW and 0.16 (18%) in RPBE. On average rev-vdW-DF2 put the 7 from the gas 0.56 eV (77%) too low, the 5 splittings on the surface 0.29 eV (31%) too low and the 3 recombinations 0.28 eV (22%) too high. In rev-vdW-DF2, 29 differences between them of over 0.2 eV (0.87 on average) were 58% off, and 86% had the right sign. So rev-vdW-DF2 missed our pass mark (0.2 eV and 25%, with differences under 50% off and 85% right in sign). RPBE met it. Trends between faces are barely tested. No measured case had a halogen, a precursor or a large ligand, or was on Mo or a silicide.", "No measured case had B, Si, P, a bare cluster or a C–C scission, and the error in an energy of formation grows with each atom.", "A random 162 steps were searched again on PET-MAD alone, about three times as hard and from another seed. In rev-vdW-DF2 its top was over 0.1 eV lower (about 14% of a typical barrier) in 24, and that much higher in 11. Only 10 of the lower ones were converged saddles that lead to the products, and those were at most 0.5 eV lower.", "As a test of the program alone, VASP made r²SCAN+rVV10 single points on the same structures for 1099 steps of smaller fragments without spin. Its barriers differed from our DFT code's by a mean 0.004 eV (0.6% of their mean size), and by at most 0.03."], "outcome": "The top is a saddle that was converged on DFT's forces, with a negative curvature along its mode. DFT relaxations from its two sides gave the structures before and after it. Those could stop at 0.05 eV/Å, so either may be a shelf and no true minimum.", "top_above_the_reactants_eV": {"rev-vdW-DF2": 1.43, "r²SCAN+rVV10": 1.41, "optB88-vdW": 1.4, "RPBE": 1.64, "range": "0.24 eV, 16% of their mean size (0.03 eV without RPBE)"}, "reaction_energy_eV": {"rev-vdW-DF2": 0.68, "r²SCAN+rVV10": 0.6, "optB88-vdW": 0.62, "RPBE": 0.88, "range": "0.28 eV, 40% of their mean size (0.08 eV without RPBE)", "signs": "agree"}, "rates": {"about": "By transition-state theory, at kT/h over the highest in free energy of the top and the two sides, with no tunnelling, diffusion or count of equivalent paths. Where two fragments meet, a constant is per site, and is to be multiplied by both coverages. The adsorbate's atoms vibrate harmonically on a rigid slab, with imaginary modes and those under 50 cm⁻¹ raised to that, which understates the entropy of what is loosely bound.", "°C": [200, 300, 400], "forward": {"rev-vdW-DF2_zero_point_change_to_the_top_eV": -0.03, "rev-vdW-DF2_prefactor_over_the_top_at_300_°C_per_s": "1.8e+12", "log10_rate_constant_per_s": {"rev-vdW-DF2": [-2.6, 0.0, 1.8], "r²SCAN+rVV10": [-2.5, 0.1, 1.9], "optB88-vdW": [-2.4, 0.2, 2.0], "RPBE": [-4.9, -1.9, 0.2], "range": [2.5, 2.1, 1.8], "range_without_RPBE": [0.2, 0.2, 0.2]}}, "backward": {"rev-vdW-DF2_zero_point_change_to_the_top_eV": -0.04, "rev-vdW-DF2_prefactor_over_the_top_at_300_°C_per_s": "9.0e+12", "log10_rate_constant_per_s": {"rev-vdW-DF2": [5.3, 6.7, 7.7], "r²SCAN+rVV10": [4.6, 6.1, 7.2], "optB88-vdW": [5.0, 6.4, 7.4], "RPBE": [5.2, 6.6, 7.6], "range": [0.7, 0.6, 0.5], "range_without_RPBE": [0.7, 0.6, 0.5]}}}, "in_rev-vdW-DF2": {"apart": {"BO*": "B to 2 Al and 2 Ni; O to 1 Al", "B*": "B to 3 Al and 2 Ni", "O*": "O to 2 Al and 1 Ni"}, "along_the_path": {"before": {"eV_against_the_top_on_the_structures_mesh": -1.42, "parting_B1–O2_Å": 1.31, "bonded": "B to 2 Al and 2 Ni; O to 1 Al"}, "top": {"eV_against_the_top_on_the_structures_mesh": 0.0, "parting_B1–O2_Å": 2.08, "bonded": "B to 3 Al and 2 Ni; O to 2 Al and 1 Ni"}, "after": {"eV_against_the_top_on_the_structures_mesh": -0.09, "parting_B1–O2_Å": 2.54, "bonded": "B to 3 Al and 2 Ni; O to 2 Al and 1 Ni"}}, "at_the_top": {"bonds_to_the_slab_Å": {"B1–Ni(s)": [1.85, 1.87], "B1–Al(s)": [2.14, 2.29, 2.57], "O2–Al(s)": [1.84, 1.88], "O2–Ni(s)": [2.06]}, "bader_charge_e": -2.14, "bader_charges_e": {"B1": -0.7, "O2": -1.44}, "work_function_eV": {"clean": 4.89, "with_it": 4.98}, "d_band_centre_of_the_bonded_atoms_when_clean_eV": -1.53, "largest_move_of_a_slab_atom_Å": 0.46, "wavenumbers_cm-1": "78i 315 355 434 488 688", "structure_Å": "B1 0.00 0.00 0.60; O2 0.48 -1.96 1.08; Al(s) 0.10 -0.06 -1.97; Al(s) 1.85 -1.25 0.09; Al(s) -1.67 1.22 0.06; Ni(s) -1.14 -1.34 -0.04; Ni(s) 1.13 1.30 -0.06; Al(s) 0.13 -3.53 0.10"}}, "run_times": ["a search for a fragment's poses with the learned potential PET-MAD (66 atoms): 143 s on 16 vCPUs (AMD EPYC).", "a search for a step's saddles with the learned potential PET-MAD (66 atoms): 610 s on 16 vCPUs (AMD EPYC).", "rev-vdW-DF2 search for a saddle and its ends in our DFT code, with the learned potential PET-MAD choosing the steps (66 atoms): 222 s on 16 vCPUs (AMD EPYC).", "rev-vdW-DF2 relaxation of a slab in our DFT code (64 atoms): 23 s on 16 vCPUs (AMD EPYC).", "rev-vdW-DF2 single point on a slab in our DFT code, with a search for lower electronic states, 3 runs (64 to 66 atoms): 11 to 194 s each on 16 vCPUs (AMD EPYC, Intel Xeon).", "r²SCAN+rVV10 single point on a slab in our DFT code, with a search for lower electronic states, 2 runs (64 to 66 atoms): 55 to 78 s each on 16 vCPUs (AMD EPYC).", "optB88-vdW single point on a slab in our DFT code, with a search for lower electronic states, 2 runs (64 to 66 atoms): 19 to 68 s each on 16 vCPUs (AMD EPYC).", "RPBE single point on a slab in our DFT code, with a search for lower electronic states, 2 runs (64 to 66 atoms): 16 to 28 s each on 16 vCPUs (AMD EPYC, Intel Xeon).", "searches for saddles and their ends with a learned potential, and not DFT (66 atoms): 18 s on one shared H100.", "rev-vdW-DF2 force constants of an adsorbate by finite differences in our DFT code (66 atoms): 99 s on 16 vCPUs (AMD EPYC)."]}